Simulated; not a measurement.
{"formula": "LiSrScF6", "space_group": "P-31c", "property": "orbital make-up of the electronic states", "method": {"name": "r²SCAN, with Löwdin's projections of the states", "program": "our DFT code", "known_error": "In our tests on 61 crystals, our DFT code and VASP agreed within 0.05 eV on a centre and 1 point on a share nine times in ten, but another choice of orbitals often changes a share by 10 to 60% of itself, and typically moves a centre by 0.1 eV, or by 0.3 for an early metal's d and 0.7 for a metal's p."}, "notes": ["Our DFT code projects the states on free atoms' orbitals, made orthogonal by Löwdin's method, and our own script averages over energy, so counts and shares are approximate.", "A shell's centre is the mean energy of the middle 80% of its filled states, over all its element's atoms, and its marks are the means around their 10% and 90% points. Its count includes its share of the bonds, so a formally empty shell has one too.", "What a shell has below the lowest energy that is counted, as in the 2s bands of N, O and F, is left out, so its count can be short.", "Energies are from the valence-band top, and states are counted down to −12 eV. A shell may have gaps between its marks, so its centre is a mean and needn't be a level. Weight in a distant band can pull a mark far out, and the centre too.", "The shares of the highest filled and the lowest empty state are means over any states that are degenerate with them. Those within 0.3 eV can differ, since a flatter band nearby can outweigh that state.", "The rest of the states lies in shells that aren't named, such as most elements' outer s, or in no orbital, as between the atoms. Most metals' empty p shells aren't projected on, so their neighbours' counts and shares take in part of that weight.", "The empty d shell of Sr is projected on for the shares, and not for the counts.", "The d shells of Sr and Sc are wide enough to take in part of the neighbours' states, so their weight in the filled states can be too high.", "The remaining notes are on the crystal's structure and ground state.", "The gap of a halide in r²SCAN is typically 25 to 35% too narrow, by our tests."], "structure": {"cell": {"a": 5.274, "c": 10.509}, "sites": [["Li", "2c", "1/3", "2/3", 0.25], ["Sr", "2b", 0, 0, 0], ["Sc", "2d", "2/3", "1/3", 0.25], ["F", "12i", 0.0024, 0.3653, 0.6432]], "relaxed_in": "r²SCAN", "starting_structure": "a calculated one from the Alexandria database"}, "values": {"filled_shells": {"Sc 3d": {"electrons_per_atom": 1.0, "centre_eV": -1.64, "lower_mark_eV": -2.0, "upper_mark_eV": -0.9}, "F 2p": {"electrons_per_atom": 5.7, "centre_eV": -0.9, "lower_mark_eV": -1.9, "upper_mark_eV": -0.1}}, "shares_within_0.3_eV_of_the_valence_band_top_percent": {"F 2p": 98, "the rest": 1}, "shares_within_0.3_eV_of_the_conduction_band_bottom_percent": {"Sc 3d": 89, "F 2p": 8, "Sr 4d": 1, "the rest": 2}, "shares_of_the_highest_filled_state_percent": {"F 2p": 99, "the rest": 1}, "shares_of_the_lowest_empty_state_percent": {"Sc 3d": 89, "F 2p": 8, "Sr 4d": 1, "the rest": 2}}, "ground_state": {"method": "r²SCAN", "program": "our DFT code", "energy_above_hull_meV_per_atom": 28, "magnetic_order": "none"}, "run_times": {"this_property": ["Our DFT code, r²SCAN single point with density of states, 2 runs (18 atoms, 108 k-points, 864-point k-mesh for the density of states): 11 to 23 s each on 16 vCPUs.", "Of these, the runs added for the analysis of the shells (methods run: r²SCAN) used 6.1 vCPU-minutes.", "Of these, the runs added for the analysis of the band edges (methods run: r²SCAN) used 2.9 vCPU-minutes.", "A calculation may also rest on runs that weren't added for it."]}}